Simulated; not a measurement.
{"material": "amorphous Si₅₁B₃₄Y₁₅ oxynitride with 51% N", "family": "silicate glasses and oxynitrides", "design": {"base": "Si", "second": "B", "second_percent": 34, "third": "Y", "third_percent": 15, "fourth": null, "fourth_percent": 0, "nitrogen": 51}, "nominal_atomic_percent": {"B": 14.18, "N": 29.74, "O": 28.57, "Si": 21.26, "Y": 6.25}, "method": "One cell of this glass, which learned potentials quenched from the melt and DFT then relaxed. One cell's values scatter about the glass's. Springs kept the hot anions from pairing. So fast a quench leaves more disorder than a real glass has, and the composition may really crystallise or unmix. VASP then calculated the cells in r²SCAN+rVV10 at one k-point, without spin. A cell counts as relaxed if no force is over 0.15 eV/Å. A learned potential proposes how the ions follow a strain or a field, and directions in which it slides are pinned. That can leave one cell's modulus a fifth too high. The moduli are Voigt's averages, an upper bound. Neighbours are counted within 1.32 times the cation's usual distance to its three nearest anions, and their means are over the cations. The mean bond length averages each kind of bond's median. The formation energy is from the elements' crystals and molecules, whose runs had their own cutoff and k-meshes, with no correction. The electrons' responses are plain r²SCAN's. The spectrum is of independent electrons on a finer mesh, with the empty bands raised by HSE06's shift. Tauc's line is fitted where α is 30,000 to 200,000 per cm, and no gap is given where it ends well below the cells' lowest transitions. The index is at 633 nm, from ε∞ in a finite field, with that spectrum's dispersion.", "check_against_measurements": {"summary": "Against measurements on dense films and bulk glasses of oxides and oxynitrides, this method's mean error, and its root-mean-square error in a change, were: density 1% low and 5% (45 cases); Young's modulus 18% low and 21% (29 cases); index 1% high and 3% (34 cases); dielectric constant κ 3% low and 37% (76 cases); Tauc gap 13% low and 23% (31 cases, and 1 with no value). Over amorphous materials of all sorts, they were 1% high and 2% for 50 bond lengths, and 1% high and 13% for 53 coordination numbers. No formation energy or thermal conductivity was compared.", "properties": {"density": {"bar": "met", "least_change_taken_as_resolved": "12%"}, "Young's modulus": {"bar": "missed, with an error in a change of 21% (23% among films), against a bar of 11% and 64% for predicting no change", "least_change_taken_as_resolved": "26%"}, "refractive index": {"bar": "missed, with an error in a change of 4.1% among films, against a bar of 3.5% and 19% for predicting no change", "least_change_taken_as_resolved": "7%"}, "dielectric constant κ": {"bar": "missed, with an error in a change of 37% (45% among films), against a bar of 15% and 90% for predicting no change", "least_change_taken_as_resolved": "45%"}, "Tauc gap": {"bar": "missed, with an error in a change of 23%, against a bar of 9% and 39% for predicting no change", "least_change_taken_as_resolved": "26%"}, "mean bond length": {"bar": "missed, with an error in a change of 2.7% among films, against a bar of 2% and 22% for predicting no change", "least_change_taken_as_resolved": "4%"}, "mean coordination number": {"bar": "missed, with an error in a change of 13% (15% among films), against a bar of 10% and 69% for predicting no change", "least_change_taken_as_resolved": "17%"}}}, "caution": "Some of these results are doubtful; see the notes after them.", "atoms_in_the_cell": {"B": 14, "N": 29, "O": 28, "Si": 20, "Y": 7}, "density_g_per_cm3": 3.141, "youngs_modulus_gpa": 139.215, "mean_coordination": 4.122, "mean_bond_length_angstrom": 1.814, "formation_energy_ev_per_atom": -2.036, "bulk_modulus_gpa": 104.982, "shear_modulus_gpa": 54.424, "failures": [], "structure_from_the_learned_potential": {"cubic_cell_side_angstrom": 10.507, "positions_angstrom": {"B": [[6.147, 8.606, 4.224], [8.837, 9.109, 10.211], [7.213, 5.408, 9.229], [2.723, 1.145, 7.25], [10.389, 5.356, 6.624], [2.724, 5.062, 9.965], [9.966, 5.203, 1.433], [3.182, 5.713, 1.761], [6.907, 7.384, 0.101], [2.006, 10.197, 9.272], [3.024, 0.226, 2.681], [9.225, 6.681, 10.266], [3.945, 4.924, 4.399], [7.259, 3.239, 10.016]], "N": [[5.97, 7.625, 7.201], [5.572, 3.107, 2.531], [1.772, 2.14, 7.48], [7.842, 6.623, 9.744], [2.323, 8.968, 10.034], [8.079, 9.86, 0.638], [3.799, 1.101, 6.273], [9.152, 8.737, 2.988], [5.804, 3.035, 10.039], [10.061, 8.197, 5.506], [5.485, 0.701, 0.979], [7.973, 4.157, 9.163], [2.945, 4.707, 0.815], [3.383, 5.407, 3.149], [9.343, 5.348, 5.74], [7.737, 2.374, 0.561], [6.426, 9.482, 3.068], [4.433, 5.94, 5.325], [4.009, 0.943, 3.431], [8.507, 10.397, 5.606], [5.793, 5.448, 8.976], [10.258, 6.286, 2.303], [9.931, 5.428, 10.497], [3.309, 4.405, 8.85], [3.668, 3.532, 4.764], [6.894, 7.484, 4.746], [9.703, 7.986, 0.182], [3.616, 9.5, 2.194], [5.955, 1.982, 5.162]], "O": [[4.896, 8.879, 4.752], [0.28, 0.155, 4.118], [1.249, 8.545, 2.061], [1.116, 8.007, 7.858], [10.429, 2.868, 9.54], [1.919, 6.211, 9.719], [9.487, 4.007, 1.965], [5.075, 3.018, 7.537], [1.905, 0.735, 2.123], [2.332, 8.309, 5.584], [6.848, 5.175, 6.478], [7.989, 2.076, 3.178], [0.993, 0.522, 9.57], [7.282, 1.561, 7.539], [1.187, 2.68, 3.595], [5.528, 0.111, 7.79], [3.714, 7.468, 8.335], [7.185, 7.515, 1.444], [3.282, 7.113, 1.434], [7.383, 4.307, 4.229], [8.534, 9.324, 8.873], [2.732, 10.439, 8.103], [9.792, 1.161, 7.641], [1.121, 5.998, 6.268], [5.758, 7.893, 10.02], [10.442, 4.78, 7.882], [10.034, 1.426, 1.859], [8.642, 2.815, 5.926]], "Si": [[8.846, 2.505, 1.851], [8.033, 4.305, 5.759], [2.198, 7.591, 9.0], [5.663, 1.57, 6.914], [5.979, 2.313, 1.118], [0.638, 1.315, 3.029], [6.67, 2.843, 3.794], [7.717, 9.027, 2.038], [4.255, 1.933, 4.848], [0.51, 1.723, 8.528], [10.277, 7.9, 1.837], [9.705, 4.283, 9.269], [5.305, 7.055, 8.64], [5.953, 6.47, 5.885], [9.63, 9.596, 4.558], [2.614, 8.585, 1.152], [8.588, 1.305, 6.557], [5.131, 10.41, 2.404], [4.916, 3.949, 8.892], [0.99, 7.698, 6.232]], "Y": [[3.391, 7.539, 3.848], [8.752, 6.439, 3.909], [2.622, 4.109, 6.756], [8.122, 8.537, 6.884], [4.183, 9.228, 6.762], [3.059, 3.19, 2.507], [6.851, 0.397, 9.631]]}}, "structure_relaxed_by_dft": {"cubic_cell_side_angstrom": 10.5, "positions_angstrom": {"B": [[6.136, 8.577, 4.202], [8.852, 9.114, 10.207], [7.228, 5.419, 9.21], [2.727, 1.141, 7.243], [10.35, 5.376, 6.681], [2.695, 5.057, 9.954], [9.991, 5.201, 1.449], [3.14, 5.699, 1.744], [6.936, 7.396, 0.07], [1.995, 10.174, 9.259], [3.037, 0.235, 2.674], [9.248, 6.684, 10.257], [3.915, 4.926, 4.386], [7.273, 3.243, 9.998]], "N": [[5.956, 7.603, 7.174], [5.595, 3.128, 2.529], [1.781, 2.138, 7.496], [7.875, 6.632, 9.707], [2.313, 8.954, 10.017], [8.069, 9.85, 0.63], [3.808, 1.105, 6.264], [9.147, 8.72, 2.984], [5.82, 3.038, 10.035], [10.049, 8.172, 5.472], [5.488, 0.722, 0.983], [7.983, 4.161, 9.137], [2.869, 4.691, 0.814], [3.355, 5.408, 3.129], [9.224, 5.441, 5.901], [7.755, 2.39, 0.566], [6.432, 9.478, 3.07], [4.367, 5.951, 5.321], [4.026, 0.942, 3.429], [8.513, 10.384, 5.611], [5.8, 5.451, 8.986], [10.283, 6.287, 2.316], [9.927, 5.421, 0.006], [3.32, 4.419, 8.855], [3.64, 3.533, 4.76], [6.861, 7.431, 4.706], [9.716, 7.988, 0.189], [3.629, 9.508, 2.166], [5.956, 2.006, 5.156]], "O": [[4.881, 8.855, 4.734], [0.303, 0.127, 4.107], [1.271, 8.547, 2.077], [1.107, 7.996, 7.837], [10.431, 2.851, 9.569], [1.885, 6.202, 9.689], [9.513, 4.0, 1.985], [5.053, 3.001, 7.55], [1.918, 0.759, 2.118], [2.322, 8.297, 5.562], [6.705, 5.096, 6.444], [8.003, 2.082, 3.181], [0.994, 0.517, 9.574], [7.272, 1.559, 7.533], [1.15, 2.681, 3.597], [5.531, 0.086, 7.774], [3.707, 7.453, 8.327], [7.185, 7.506, 1.425], [3.285, 7.102, 1.403], [7.446, 4.317, 4.228], [8.55, 9.325, 8.854], [2.723, 10.414, 8.081], [9.785, 1.167, 7.648], [1.086, 5.989, 6.254], [5.786, 7.909, 9.974], [10.486, 4.744, 7.902], [10.03, 1.399, 1.847], [8.648, 2.837, 5.959]], "Si": [[8.865, 2.506, 1.854], [7.988, 4.311, 5.811], [2.189, 7.582, 8.986], [5.651, 1.567, 6.9], [6.0, 2.325, 1.122], [0.636, 1.299, 3.025], [6.688, 2.86, 3.795], [7.714, 9.018, 2.032], [4.253, 1.949, 4.84], [0.513, 1.717, 8.535], [10.289, 7.901, 1.845], [9.712, 4.267, 9.286], [5.301, 7.045, 8.623], [5.902, 6.449, 5.857], [9.621, 9.584, 4.548], [2.625, 8.581, 1.142], [8.585, 1.305, 6.557], [5.142, 10.415, 2.406], [4.924, 3.948, 8.895], [0.979, 7.691, 6.211]], "Y": [[3.373, 7.542, 3.819], [8.751, 6.405, 3.925], [2.62, 4.119, 6.765], [8.13, 8.5, 6.9], [4.176, 9.216, 6.736], [3.019, 3.191, 2.503], [6.84, 0.393, 9.61]]}}, "notes_on_the_results": {"known_limit": "Over the 6 cells of amorphous Si₅₁B₃₄Y₁₅ oxynitride with 51% N, 5 of the 85 B atoms have only two neighbours. The learned potential's fast quench often leaves such atoms, so boron's coordination here, and the properties that depend on it, needn't be a real glass's."}, "run_times": ["melt and quench on the learned potential PET-MAD-S 1.6 (with VASP's single points, to correct its pressure), 6 runs (98 to 103 atoms): 3,159 to 7,784 s each on 4 vCPUs (AMD EPYC, Intel Xeon).", "r²SCAN+rVV10 relaxation in VASP, 6 runs (98 to 103 atoms): 177 to 1,131 s each on 16 vCPUs (AMD EPYC, Intel Xeon).", "r²SCAN response to a field in VASP, 4 runs (98 to 103 atoms): 744 to 1,619 s each on 16 vCPUs (AMD EPYC, Intel Xeon).", "r²SCAN+rVV10 force constants in VASP, 4 runs (98 to 103 atoms): 338 to 786 s each on 16 vCPUs (AMD EPYC, Intel Xeon).", "r²SCAN+rVV10 elastic constants in VASP, 6 runs (98 to 103 atoms): 555 to 998 s each on 16 vCPUs (AMD EPYC, Intel Xeon).", "HSE06 levels in VASP, 4 runs (98 to 103 atoms): 126 to 215 s each on 16 vCPUs (AMD EPYC, Intel Xeon).", "r²SCAN optical spectrum in VASP, 4 runs (98 to 103 atoms): 472 to 733 s each on 16 vCPUs (AMD EPYC, Intel Xeon)."]}